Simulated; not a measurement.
{"material": "amorphous Sc₀.₇Zr₀.₃O₁.₆₅ on GaN", "family": "amorphous insulators on GaN and silicon carbide", "design": {"channel": "GaN", "host": "Sc", "guest": "Zr", "share": 0.3, "nitrogen": 0}, "what": "one periodic stack of amorphous Sc₀.₇Zr₀.₃O₁.₆₅ and GaN(0001), with two interfaces", "formula": "Ga120Sc28Zr12H18N120O75", "method": "Quenched from the melt with the learned potential PET-MAD, and partly relaxed in r²SCAN with the channel's inner planes held. The barriers use this stack's line-up, HSE06 edges for the channel, and dielectric-dependent PBE0 edges for the vibrating glass. The channel is two mirrored halves, whose backs are capped with hydrogen and face each other across a gap.", "check_against_measurements": {"summary": "Barriers for holes were compared with 18 photoemission values from three groups, mostly of simple oxides on GaN. A change of insulator within one group's values was 0.63 eV off, against 1.03 eV for predicting no change, but among the metal oxides alone it was hardly better than predicting no change. Barriers for electrons failed the same check (1.6 eV off, no better than no change), and oxynitrides, the interface's own dipole and the other properties are unchecked.", "properties": {"barrier for holes": {"bar": "missed, with an error in a change of 0.63 eV, where 0.5 was allowed and predicting no change gives 1.03", "least_change_taken_as_resolved": "0.65 eV"}}, "failed": {"barrier for electrons": "an error in a change of 1.63 eV, against a bar of 0.50 and 1.60 for predicting no change"}}, "known_limit": "Against 12 measured cases on GaN and SiC, ten of this method's conduction edges were within about 0.8 eV, as often high as low. MgO's was about 3 eV too low, and that of an oxide of Al and Ti 1.5 eV too high. So a change in the barrier for electrons between insulators was no better than predicting none.", "caveats": ["By our own rule, a cell is partly crystallised if its cations' strongest Bragg peak is over half a perfect crystal's. Glassy ones have 0.15 to 0.4 of it, and some lie between.", "The hybrid's gaps of these glasses can miss those of real films by about 2 eV either way. Silica's is 9.9 eV against a measured 8.9 (Afanas'ev and Stesmans, 2000), and MgO's barriers on GaN are 2.3 eV for holes and 0.1 for electrons, against a measured 1.2 and 2.8 (Supardan and colleagues, 2019)."], "quench_ps": 13.8, "partly_crystallised": false, "strongest_bragg_peak_of_the_cations": 0.498, "barriers_ev": {"electrons": 1.492, "holes": 1.18}, "r2scan_gap_at_one_k_point_ev": 2.368, "largest_force_left_ev_angstrom": 0.054, "structure_from_learned_potential": {"lattice_angstrom": [[9.567, 5.524, 0.0], [-9.567, 5.524, 0.0], [0.0, 0.0, 44.348]], "sites_fractional": [["Ga", 0.9966, 0.5033, 0.633], ["Ga", 0.1644, 0.8383, 0.6306], ["Ga", 0.999, 0.0071, 0.629], ["Ga", 0.1659, 0.3422, 0.6315], ["Ga", 0.3289, 0.6718, 0.6331], ["Ga", 0.3291, 0.1712, 0.6312], ["Ga", 0.5012, 0.5075, 0.6341], ["Ga", 0.6634, 0.8378, 0.633], ["Ga", 0.4956, 0.0043, 0.6331], ["Ga", 0.6632, 0.3388, 0.6346], ["Ga", 0.8334, 0.6736, 0.6322], ["Ga", 0.8285, 0.1716, 0.6332], ["N", 0.1629, 0.6693, 0.6181], ["N", 0.3315, 0.0053, 0.6176], ["N", 0.166, 0.1754, 0.6167], ["N", 0.3352, 0.508, 0.6186], ["N", 0.4962, 0.837, 0.6185], ["N", 0.4987, 0.3397, 0.619], ["N", 0.6666, 0.6733, 0.6184], ["N", 0.8284, 0.0047, 0.6184], ["N", 0.6618, 0.172, 0.6187], ["N", 0.8299, 0.5038, 0.619], ["N", 0.9983, 0.8382, 0.6168], ["N", 0.9957, 0.3358, 0.6181], ["Ga", 0.1663, 0.6664, 0.5741], ["Ga", 0.3337, 0.0008, 0.5738], ["Ga", 0.1672, 0.1682, 0.5733], ["Ga", 0.3343, 0.5014, 0.5744], ["Ga", 0.4993, 0.8336, 0.5745], ["Ga", 0.5007, 0.3347, 0.5746], ["Ga", 0.6665, 0.6675, 0.5744], ["Ga", 0.8318, 0.0005, 0.5741], ["Ga", 0.6659, 0.1676, 0.5746], ["Ga", 0.8326, 0.4999, 0.5746], ["Ga", 0.9996, 0.8333, 0.5733], ["Ga", 0.9991, 0.3333, 0.5742], ["N", 0.0, 0.5, 0.5597], ["N", 0.1667, 0.8333, 0.5597], ["N", 0.0, 0.0, 0.5597], ["N", 0.1667, 0.3333, 0.5597], ["N", 0.3333, 0.6667, 0.5597], ["N", 0.3333, 0.1667, 0.5597], ["N", 0.5, 0.5, 0.5597], ["N", 0.6667, 0.8333, 0.5597], ["N", 0.5, 0.0, 0.5597], ["N", 0.6667, 0.3333, 0.5597], ["N", 0.8333, 0.6667, 0.5597], ["N", 0.8333, 0.1667, 0.5597], ["Ga", 0.0, 0.5, 0.5155], ["Ga", 0.1667, 0.8333, 0.5155], ["Ga", 0.0, 0.0, 0.5155], ["Ga", 0.1667, 0.3333, 0.5155], ["Ga", 0.3333, 0.6667, 0.5155], ["Ga", 0.3333, 0.1667, 0.5155], ["Ga", 0.5, 0.5, 0.5155], ["Ga", 0.6667, 0.8333, 0.5155], ["Ga", 0.5, 0.0, 0.5155], ["Ga", 0.6667, 0.3333, 0.5155], ["Ga", 0.8333, 0.6667, 0.5155], ["Ga", 0.8333, 0.1667, 0.5155], ["N", 0.1667, 0.6667, 0.5011], ["N", 0.3333, 1.0, 0.5011], ["N", 0.1667, 0.1667, 0.5011], ["N", 0.3333, 0.5, 0.5011], ["N", 0.5, 0.8333, 0.5011], ["N", 0.5, 0.3333, 0.5011], ["N", 0.6667, 0.6667, 0.5011], ["N", 0.8333, 1.0, 0.5011], ["N", 0.6667, 0.1667, 0.5011], ["N", 0.8333, 0.5, 0.5011], ["N", 0.0, 0.8333, 0.5011], ["N", 1.0, 0.3333, 0.5011], ["Ga", 0.1667, 0.6667, 0.457], ["Ga", 0.3333, 1.0, 0.457], ["Ga", 0.1667, 0.1667, 0.457], ["Ga", 0.3333, 0.5, 0.457], ["Ga", 0.5, 0.8333, 0.457], ["Ga", 0.5, 0.3333, 0.457], ["Ga", 0.6667, 0.6667, 0.457], ["Ga", 0.8333, 1.0, 0.457], ["Ga", 0.6667, 0.1667, 0.457], ["Ga", 0.8333, 0.5, 0.457], ["Ga", 0.0, 0.8333, 0.457], ["Ga", 1.0, 0.3333, 0.457], ["N", 0.0, 0.5, 0.4425], ["N", 0.1667, 0.8333, 0.4425], ["N", 0.0, 0.0, 0.4425], ["N", 0.1667, 0.3333, 0.4425], ["N", 0.3333, 0.6667, 0.4425], ["N", 0.3333, 0.1667, 0.4425], ["N", 0.5, 0.5, 0.4425], ["N", 0.6667, 0.8333, 0.4425], ["N", 0.5, 0.0, 0.4425], ["N", 0.6667, 0.3333, 0.4425], ["N", 0.8333, 0.6667, 0.4425], ["N", 0.8333, 0.1667, 0.4425], ["Ga", 0.0, 0.5, 0.3984], ["Ga", 0.1667, 0.8333, 0.3984], ["Ga", 0.0, 0.0, 0.3984], ["Ga", 0.1667, 0.3333, 0.3984], ["Ga", 0.3333, 0.6667, 0.3984], ["Ga", 0.3333, 0.1667, 0.3984], ["Ga", 0.5, 0.5, 0.3984], ["Ga", 0.6667, 0.8333, 0.3984], ["Ga", 0.5, 0.0, 0.3984], ["Ga", 0.6667, 0.3333, 0.3984], ["Ga", 0.8333, 0.6667, 0.3984], ["Ga", 0.8333, 0.1667, 0.3984], ["N", 0.1667, 0.6667, 0.384], ["N", 0.3333, 1.0, 0.384], ["N", 0.1667, 0.1667, 0.384], ["N", 0.3333, 0.5, 0.384], ["N", 0.5, 0.8333, 0.384], ["N", 0.5, 0.3333, 0.384], ["N", 0.6667, 0.6667, 0.384], ["N", 0.8333, 1.0, 0.384], ["N", 0.6667, 0.1667, 0.384], ["N", 0.8333, 0.5, 0.384], ["N", 0.0, 0.8333, 0.384], ["N", 1.0, 0.3333, 0.384], ["H", 0.3333, 1.0, 0.361], ["H", 0.1667, 0.1667, 0.361], ["H", 0.3333, 0.5, 0.361], ["H", 0.5, 0.8333, 0.361], ["H", 0.6667, 0.6667, 0.361], ["H", 0.6667, 0.1667, 0.361], ["H", 0.8333, 0.5, 0.361], ["H", 0.0, 0.8333, 0.361], ["H", 1.0, 0.3333, 0.361], ["Ga", 0.0081, 0.4995, 0.9999], ["Ga", 0.1715, 0.8305, 0.9985], ["Ga", 0.0062, 0.9962, 0.9984], ["Ga", 0.1727, 0.3276, 0.9995], ["Ga", 0.3365, 0.662, 0.999], ["Ga", 0.3386, 0.1641, 0.0083], ["Ga", 0.5069, 0.5013, 0.0007], ["Ga", 0.6742, 0.8297, 0.9995], ["Ga", 0.5051, 0.9966, 0.998], ["Ga", 0.6754, 0.3266, 0.9984], ["Ga", 0.8378, 0.6607, 0.0007], ["Ga", 0.8373, 0.1617, 0.9988], ["N", 0.1734, 0.666, 0.0149], ["N", 0.3393, 0.9974, 0.0146], ["N", 0.17, 0.1618, 0.0154], ["N", 0.3369, 0.4958, 0.0145], ["N", 0.5047, 0.8294, 0.0128], ["N", 0.508, 0.3323, 0.0132], ["N", 0.6724, 0.6639, 0.0154], ["N", 0.8405, 0.9975, 0.0141], ["N", 0.6708, 0.1612, 0.0145], ["N", 0.8374, 0.4939, 0.0147], ["N", 0.0043, 0.8303, 0.0135], ["N", 0.0056, 0.3292, 0.013], ["Ga", 0.1675, 0.6664, 0.0583], ["Ga", 0.334, 0.9971, 0.0591], ["Ga", 0.1649, 0.166, 0.0595], ["Ga", 0.3334, 0.4999, 0.0583], ["Ga", 0.5006, 0.8326, 0.0575], ["Ga", 0.5034, 0.3355, 0.059], ["Ga", 0.6679, 0.6672, 0.0588], ["Ga", 0.8341, 0.9999, 0.058], ["Ga", 0.6673, 0.1658, 0.058], ["Ga", 0.834, 0.4992, 0.0584], ["Ga", 0.0007, 0.8332, 0.0579], ["Ga", 0.0003, 0.3327, 0.0578], ["N", 0.0, 0.5, 0.073], ["N", 0.1667, 0.8333, 0.073], ["N", 0.0, 0.0, 0.073], ["N", 0.1667, 0.3333, 0.073], ["N", 0.3333, 0.6667, 0.073], ["N", 0.3333, 0.1667, 0.073], ["N", 0.5, 0.5, 0.073], ["N", 0.6667, 0.8333, 0.073], ["N", 0.5, 0.0, 0.073], ["N", 0.6667, 0.3333, 0.073], ["N", 0.8333, 0.6667, 0.073], ["N", 0.8333, 0.1667, 0.073], ["Ga", 0.0, 0.5, 0.1171], ["Ga", 0.1667, 0.8333, 0.1171], ["Ga", 0.0, 0.0, 0.1171], ["Ga", 0.1667, 0.3333, 0.1171], ["Ga", 0.3333, 0.6667, 0.1171], ["Ga", 0.3333, 0.1667, 0.1171], ["Ga", 0.5, 0.5, 0.1171], ["Ga", 0.6667, 0.8333, 0.1171], ["Ga", 0.5, 0.0, 0.1171], ["Ga", 0.6667, 0.3333, 0.1171], ["Ga", 0.8333, 0.6667, 0.1171], ["Ga", 0.8333, 0.1667, 0.1171], ["N", 0.1667, 0.6667, 0.1316], ["N", 0.3333, 1.0, 0.1316], ["N", 0.1667, 0.1667, 0.1316], ["N", 0.3333, 0.5, 0.1316], ["N", 0.5, 0.8333, 0.1316], ["N", 0.5, 0.3333, 0.1316], ["N", 0.6667, 0.6667, 0.1316], ["N", 0.8333, 1.0, 0.1316], ["N", 0.6667, 0.1667, 0.1316], ["N", 0.8333, 0.5, 0.1316], ["N", 0.0, 0.8333, 0.1316], ["N", 1.0, 0.3333, 0.1316], ["Ga", 0.1667, 0.6667, 0.1757], ["Ga", 0.3333, 1.0, 0.1757], ["Ga", 0.1667, 0.1667, 0.1757], ["Ga", 0.3333, 0.5, 0.1757], ["Ga", 0.5, 0.8333, 0.1757], ["Ga", 0.5, 0.3333, 0.1757], ["Ga", 0.6667, 0.6667, 0.1757], ["Ga", 0.8333, 1.0, 0.1757], ["Ga", 0.6667, 0.1667, 0.1757], ["Ga", 0.8333, 0.5, 0.1757], ["Ga", 0.0, 0.8333, 0.1757], ["Ga", 1.0, 0.3333, 0.1757], ["N", 0.0, 0.5, 0.1901], ["N", 0.1667, 0.8333, 0.1901], ["N", 0.0, 0.0, 0.1901], ["N", 0.1667, 0.3333, 0.1901], ["N", 0.3333, 0.6667, 0.1901], ["N", 0.3333, 0.1667, 0.1901], ["N", 0.5, 0.5, 0.1901], ["N", 0.6667, 0.8333, 0.1901], ["N", 0.5, 0.0, 0.1901], ["N", 0.6667, 0.3333, 0.1901], ["N", 0.8333, 0.6667, 0.1901], ["N", 0.8333, 0.1667, 0.1901], ["Ga", 0.0, 0.5, 0.2343], ["Ga", 0.1667, 0.8333, 0.2343], ["Ga", 0.0, 0.0, 0.2343], ["Ga", 0.1667, 0.3333, 0.2343], ["Ga", 0.3333, 0.6667, 0.2343], ["Ga", 0.3333, 0.1667, 0.2343], ["Ga", 0.5, 0.5, 0.2343], ["Ga", 0.6667, 0.8333, 0.2343], ["Ga", 0.5, 0.0, 0.2343], ["Ga", 0.6667, 0.3333, 0.2343], ["Ga", 0.8333, 0.6667, 0.2343], ["Ga", 0.8333, 0.1667, 0.2343], ["N", 0.1667, 0.6667, 0.2487], ["N", 0.3333, 1.0, 0.2487], ["N", 0.1667, 0.1667, 0.2487], ["N", 0.3333, 0.5, 0.2487], ["N", 0.5, 0.8333, 0.2487], ["N", 0.5, 0.3333, 0.2487], ["N", 0.6667, 0.6667, 0.2487], ["N", 0.8333, 1.0, 0.2487], ["N", 0.6667, 0.1667, 0.2487], ["N", 0.8333, 0.5, 0.2487], ["N", 0.0, 0.8333, 0.2487], ["N", 1.0, 0.3333, 0.2487], ["H", 0.3333, 1.0, 0.2717], ["H", 0.1667, 0.1667, 0.2717], ["H", 0.3333, 0.5, 0.2717], ["H", 0.5, 0.8333, 0.2717], ["H", 0.6667, 0.6667, 0.2717], ["H", 0.6667, 0.1667, 0.2717], ["H", 0.8333, 0.5, 0.2717], ["H", 0.0, 0.8333, 0.2717], ["H", 1.0, 0.3333, 0.2717], ["O", 0.151, 0.548, 0.8462], ["O", 0.7542, 0.7661, 0.796], ["O", 0.4811, 0.9977, 0.6748], ["Zr", 0.5253, 0.083, 0.766], ["Sc", 0.8579, 0.6997, 0.825], ["Zr", 0.6689, 0.1347, 0.9304], ["O", 0.871, 0.7547, 0.732], ["O", 0.3923, 0.4856, 0.8436], ["Sc", 0.4683, 0.2276, 0.7026], ["O", 0.9903, 0.4869, 0.6743], ["O", 0.0607, 0.828, 0.8431], ["O", 0.1299, 0.7067, 0.7909], ["Sc", 0.0696, 0.0618, 0.8604], ["Sc", 0.2146, 0.4055, 0.8191], ["O", 0.8486, 0.3327, 0.906], ["O", 0.5234, 0.3012, 0.8519], ["O", 0.794, 0.1669, 0.6746], ["Sc", 0.8478, 0.8891, 0.7614], ["O", 0.691, 0.4924, 0.9039], ["O", 0.2086, 0.038, 0.893], ["O", 0.5648, 0.3877, 0.7321], ["O", 0.5046, 0.6177, 0.9023], ["O", 0.1601, 0.8452, 0.6722], ["O", 0.3293, 0.0975, 0.7807], ["Sc", 0.0076, 0.3092, 0.8838], ["O", 0.071, 0.2432, 0.8431], ["O", 0.0084, 0.6375, 0.9074], ["Sc", 0.1824, 0.151, 0.927], ["Sc", 0.4278, 0.2761, 0.8098], ["Sc", 0.2789, 0.6608, 0.7672], ["O", 0.6584, 0.3488, 0.6773], ["O", 0.1683, 0.663, 0.7289], ["O", 0.1722, 0.3581, 0.6731], ["Zr", 0.3847, 0.098, 0.8701], ["O", 0.3595, 0.3259, 0.9071], ["O", 0.8278, 0.1368, 0.9573], ["Sc", 0.7011, 0.4317, 0.768], ["Sc", 0.4256, 0.4444, 0.7508], ["Sc", 0.1469, 0.496, 0.7014], ["O", 0.0385, 0.0436, 0.7267], ["O", 0.8212, 0.6294, 0.9593], ["O", 0.0204, 0.5202, 0.9589], ["Sc", 0.3451, 0.6267, 0.8731], ["Zr", 0.3013, 0.8577, 0.7052], ["Sc", 0.0082, 0.6932, 0.7522], ["O", 0.295, 0.2518, 0.7296], ["O", 0.3169, 0.1806, 0.6728], ["O", 0.8676, 0.5787, 0.7892], ["O", 0.5281, 0.7794, 0.85], ["O", 0.1506, 0.4822, 0.787], ["O", 0.2778, 0.3118, 0.787], ["O", 0.5947, 0.6349, 0.7317], ["Zr", 0.4847, 0.6717, 0.7014], ["Zr", 0.6565, 0.0066, 0.7016], ["O", 0.3211, 0.5353, 0.73], ["O", 0.0513, 0.9099, 0.7818], ["Sc", 0.1839, 0.6869, 0.9357], ["O", 0.8655, 0.9766, 0.8461], ["O", 0.769, 0.9875, 0.7351], ["O", 0.4168, 0.0554, 0.7263], ["O", 0.6927, 0.1815, 0.7332], ["Zr", 0.1594, 0.1184, 0.7643], ["Zr", 0.0895, 0.6832, 0.8682], ["O", 0.5511, 0.4727, 0.7892], ["Sc", 0.5641, 0.6374, 0.8157], ["Zr", 0.6922, 0.6561, 0.9322], ["Zr", 0.006, 0.8684, 0.6973], ["Sc", 0.8556, 0.9911, 0.934], ["O", 0.8171, 0.8217, 0.9056], ["O", 0.8966, 0.5396, 0.8472], ["O", 0.711, 0.8221, 0.959], ["O", 0.969, 0.1053, 0.7807], ["Sc", 0.5218, 0.4612, 0.8778], ["Zr", 0.3392, 0.4776, 0.9338], ["O", 0.6979, 0.3123, 0.9575], ["O", 0.6549, 0.0322, 0.7962], ["O", 0.4734, 0.8403, 0.7227], ["O", 0.1981, 0.4682, 0.9014], ["Sc", 0.1598, 0.1957, 0.6941], ["O", 0.1465, 0.8745, 0.7279], ["O", 0.9879, 0.3312, 0.7229], ["O", 0.3186, 0.6302, 0.9574], ["O", 0.253, 0.1144, 0.8352], ["O", 0.2108, 0.3091, 0.959], ["O", 0.8401, 0.5048, 0.73], ["O", 0.5887, 0.2544, 0.7903], ["O", 0.3715, 0.9518, 0.8395], ["Sc", 0.7364, 0.3445, 0.8709], ["O", 0.0158, 0.0213, 0.6702], ["O", 0.0322, 0.0201, 0.957], ["O", 0.3145, 0.6714, 0.6757], ["O", 0.517, 0.5238, 0.9592], ["O", 0.2756, 0.7486, 0.8905], ["Sc", 0.8519, 0.4838, 0.935], ["O", 0.8478, 0.6973, 0.6738], ["Zr", 0.2148, 0.9135, 0.8061], ["Sc", 0.8313, 0.3514, 0.7006], ["Sc", 0.8779, 0.1941, 0.7542], ["O", 0.6429, 0.8445, 0.6753], ["O", 0.6866, 0.6389, 0.8502], ["Sc", 0.9889, 0.4923, 0.809], ["O", 0.4405, 0.6915, 0.7932], ["O", 0.3754, 0.8905, 0.7812], ["O", 0.5661, 0.1578, 0.8922], ["O", 0.7164, 0.0034, 0.9041], ["O", 0.8437, 0.2621, 0.8514], ["O", 0.1986, 0.838, 0.9586], ["O", 0.0296, 0.144, 0.9008], ["Sc", 0.4926, 0.8763, 0.8161], ["Sc", 0.7094, 0.8577, 0.8745], ["O", 0.5194, 0.0118, 0.9572], ["Sc", 0.8612, 0.1414, 0.8207], ["Sc", 0.7083, 0.5687, 0.7063], ["O", 0.8788, 0.3016, 0.7905], ["O", 0.5271, 0.5397, 0.6754]]}, "structure_after_r2scan": {"lattice_angstrom": [[9.567, 5.524, 0.0], [-9.567, 5.524, 0.0], [0.0, 0.0, 44.348]], "sites_fractional": [["Ga", 0.9956, 0.5019, 0.633], ["Ga", 0.1627, 0.8369, 0.6311], ["Ga", 0.9976, 0.0048, 0.6295], ["Ga", 0.1644, 0.3401, 0.632], ["Ga", 0.3272, 0.6703, 0.6335], ["Ga", 0.3284, 0.1705, 0.632], ["Ga", 0.4997, 0.5065, 0.6342], ["Ga", 0.6616, 0.8362, 0.6334], ["Ga", 0.4945, 0.0048, 0.6337], ["Ga", 0.6631, 0.3381, 0.6338], ["Ga", 0.8317, 0.6719, 0.6324], ["Ga", 0.8272, 0.1699, 0.6335], ["N", 0.1618, 0.6684, 0.6183], ["N", 0.3299, 0.0044, 0.618], ["N", 0.1649, 0.1737, 0.6172], ["N", 0.3333, 0.5065, 0.6189], ["N", 0.4947, 0.837, 0.619], ["N", 0.4975, 0.3388, 0.619], ["N", 0.6652, 0.6723, 0.6185], ["N", 0.8273, 0.003, 0.6187], ["N", 0.6613, 0.1709, 0.6186], ["N", 0.8297, 0.5033, 0.6188], ["N", 0.9969, 0.8365, 0.617], ["N", 0.9948, 0.3344, 0.6183], ["Ga", 0.1662, 0.6664, 0.5742], ["Ga", 0.3335, 0.0008, 0.5741], ["Ga", 0.1672, 0.1682, 0.5736], ["Ga", 0.334, 0.5011, 0.5746], ["Ga", 0.4991, 0.8338, 0.5748], ["Ga", 0.5003, 0.3346, 0.5747], ["Ga", 0.6664, 0.6675, 0.5745], ["Ga", 0.8316, 0.0003, 0.5743], ["Ga", 0.6658, 0.1673, 0.5746], ["Ga", 0.8328, 0.5001, 0.5746], ["Ga", 0.9995, 0.8331, 0.5735], ["Ga", 0.9991, 0.3331, 0.5744], ["N", 0.0, 0.5, 0.5597], ["N", 0.1667, 0.8333, 0.5597], ["N", 0.0, 0.0, 0.5597], ["N", 0.1667, 0.3333, 0.5597], ["N", 0.3333, 0.6667, 0.5597], ["N", 0.3333, 0.1667, 0.5597], ["N", 0.5, 0.5, 0.5597], ["N", 0.6667, 0.8333, 0.5597], ["N", 0.5, 0.0, 0.5597], ["N", 0.6667, 0.3333, 0.5597], ["N", 0.8333, 0.6667, 0.5597], ["N", 0.8333, 0.1667, 0.5597], ["Ga", 0.0, 0.5, 0.5155], ["Ga", 0.1667, 0.8333, 0.5155], ["Ga", 0.0, 0.0, 0.5155], ["Ga", 0.1667, 0.3333, 0.5155], ["Ga", 0.3333, 0.6667, 0.5155], ["Ga", 0.3333, 0.1667, 0.5155], ["Ga", 0.5, 0.5, 0.5155], ["Ga", 0.6667, 0.8333, 0.5155], ["Ga", 0.5, 0.0, 0.5155], ["Ga", 0.6667, 0.3333, 0.5155], ["Ga", 0.8333, 0.6667, 0.5155], ["Ga", 0.8333, 0.1667, 0.5155], ["N", 0.1667, 0.6667, 0.5011], ["N", 0.3333, 1.0, 0.5011], ["N", 0.1667, 0.1667, 0.5011], ["N", 0.3333, 0.5, 0.5011], ["N", 0.5, 0.8333, 0.5011], ["N", 0.5, 0.3333, 0.5011], ["N", 0.6667, 0.6667, 0.5011], ["N", 0.8333, 1.0, 0.5011], ["N", 0.6667, 0.1667, 0.5011], ["N", 0.8333, 0.5, 0.5011], ["N", 0.0, 0.8333, 0.5011], ["N", 1.0, 0.3333, 0.5011], ["Ga", 0.1667, 0.6667, 0.457], ["Ga", 0.3333, 1.0, 0.457], ["Ga", 0.1667, 0.1667, 0.457], ["Ga", 0.3333, 0.5, 0.457], ["Ga", 0.5, 0.8333, 0.457], ["Ga", 0.5, 0.3333, 0.457], ["Ga", 0.6667, 0.6667, 0.457], ["Ga", 0.8333, 1.0, 0.457], ["Ga", 0.6667, 0.1667, 0.457], ["Ga", 0.8333, 0.5, 0.457], ["Ga", 0.0, 0.8333, 0.457], ["Ga", 1.0, 0.3333, 0.457], ["N", 0.0, 0.5, 0.4425], ["N", 0.1667, 0.8333, 0.4425], ["N", 0.0, 0.0, 0.4425], ["N", 0.1667, 0.3333, 0.4425], ["N", 0.3333, 0.6667, 0.4425], ["N", 0.3333, 0.1667, 0.4425], ["N", 0.5, 0.5, 0.4425], ["N", 0.6667, 0.8333, 0.4425], ["N", 0.5, 0.0, 0.4425], ["N", 0.6667, 0.3333, 0.4425], ["N", 0.8333, 0.6667, 0.4425], ["N", 0.8333, 0.1667, 0.4425], ["Ga", 0.0, 0.5, 0.3984], ["Ga", 0.1667, 0.8333, 0.3984], ["Ga", 0.0, 0.0, 0.3984], ["Ga", 0.1667, 0.3333, 0.3984], ["Ga", 0.3333, 0.6667, 0.3984], ["Ga", 0.3333, 0.1667, 0.3984], ["Ga", 0.5, 0.5, 0.3984], ["Ga", 0.6667, 0.8333, 0.3984], ["Ga", 0.5, 0.0, 0.3984], ["Ga", 0.6667, 0.3333, 0.3984], ["Ga", 0.8333, 0.6667, 0.3984], ["Ga", 0.8333, 0.1667, 0.3984], ["N", 0.1667, 0.6667, 0.384], ["N", 0.3333, 1.0, 0.384], ["N", 0.1667, 0.1667, 0.384], ["N", 0.3333, 0.5, 0.384], ["N", 0.5, 0.8333, 0.384], ["N", 0.5, 0.3333, 0.384], ["N", 0.6667, 0.6667, 0.384], ["N", 0.8333, 1.0, 0.384], ["N", 0.6667, 0.1667, 0.384], ["N", 0.8333, 0.5, 0.384], ["N", 0.0, 0.8333, 0.384], ["N", 1.0, 0.3333, 0.384], ["H", 0.3333, 1.0, 0.361], ["H", 0.1667, 0.1667, 0.361], ["H", 0.3333, 0.5, 0.361], ["H", 0.5, 0.8333, 0.361], ["H", 0.6667, 0.6667, 0.361], ["H", 0.6667, 0.1667, 0.361], ["H", 0.8333, 0.5, 0.361], ["H", 0.0, 0.8333, 0.361], ["H", 1.0, 0.3333, 0.361], ["Ga", 0.0055, 0.4986, 0.9998], ["Ga", 0.1693, 0.8295, 0.9986], ["Ga", 0.0037, 0.9955, 0.9983], ["Ga", 0.1707, 0.3267, 0.9999], ["Ga", 0.3341, 0.6614, 0.9991], ["Ga", 0.3367, 0.1635, 0.0079], ["Ga", 0.5047, 0.5008, 0.0008], ["Ga", 0.6724, 0.8291, 0.9995], ["Ga", 0.503, 0.996, 0.9982], ["Ga", 0.6733, 0.3257, 0.9984], ["Ga", 0.8352, 0.6595, 0.0004], ["Ga", 0.8343, 0.1604, 0.9986], ["N", 0.1711, 0.6648, 0.0149], ["N", 0.3372, 0.9966, 0.0146], ["N", 0.1681, 0.1607, 0.0155], ["N", 0.3351, 0.4953, 0.0147], ["N", 0.503, 0.8286, 0.0129], ["N", 0.5064, 0.3319, 0.0133], ["N", 0.6709, 0.6633, 0.0154], ["N", 0.8385, 0.9969, 0.0141], ["N", 0.6691, 0.1605, 0.0146], ["N", 0.8355, 0.4933, 0.0147], ["N", 0.002, 0.8293, 0.0134], ["N", 0.0034, 0.3281, 0.0129], ["Ga", 0.1672, 0.6663, 0.0583], ["Ga", 0.3339, 0.9971, 0.059], ["Ga", 0.1647, 0.1658, 0.0594], ["Ga", 0.3332, 0.5, 0.0583], ["Ga", 0.5004, 0.8325, 0.0575], ["Ga", 0.5033, 0.3354, 0.0588], ["Ga", 0.6679, 0.6672, 0.0587], ["Ga", 0.8339, 0.9998, 0.0579], ["Ga", 0.6672, 0.1658, 0.058], ["Ga", 0.8338, 0.4992, 0.0582], ["Ga", 0.0002, 0.8329, 0.0577], ["Ga", 0.9998, 0.3325, 0.0576], ["N", 0.0, 0.5, 0.073], ["N", 0.1667, 0.8333, 0.073], ["N", 0.0, 0.0, 0.073], ["N", 0.1667, 0.3333, 0.073], ["N", 0.3333, 0.6667, 0.073], ["N", 0.3333, 0.1667, 0.073], ["N", 0.5, 0.5, 0.073], ["N", 0.6667, 0.8333, 0.073], ["N", 0.5, 0.0, 0.073], ["N", 0.6667, 0.3333, 0.073], ["N", 0.8333, 0.6667, 0.073], ["N", 0.8333, 0.1667, 0.073], ["Ga", 0.0, 0.5, 0.1171], ["Ga", 0.1667, 0.8333, 0.1171], ["Ga", 0.0, 0.0, 0.1171], ["Ga", 0.1667, 0.3333, 0.1171], ["Ga", 0.3333, 0.6667, 0.1171], ["Ga", 0.3333, 0.1667, 0.1171], ["Ga", 0.5, 0.5, 0.1171], ["Ga", 0.6667, 0.8333, 0.1171], ["Ga", 0.5, 0.0, 0.1171], ["Ga", 0.6667, 0.3333, 0.1171], ["Ga", 0.8333, 0.6667, 0.1171], ["Ga", 0.8333, 0.1667, 0.1171], ["N", 0.1667, 0.6667, 0.1316], ["N", 0.3333, 1.0, 0.1316], ["N", 0.1667, 0.1667, 0.1316], ["N", 0.3333, 0.5, 0.1316], ["N", 0.5, 0.8333, 0.1316], ["N", 0.5, 0.3333, 0.1316], ["N", 0.6667, 0.6667, 0.1316], ["N", 0.8333, 1.0, 0.1316], ["N", 0.6667, 0.1667, 0.1316], ["N", 0.8333, 0.5, 0.1316], ["N", 0.0, 0.8333, 0.1316], ["N", 1.0, 0.3333, 0.1316], ["Ga", 0.1667, 0.6667, 0.1757], ["Ga", 0.3333, 1.0, 0.1757], ["Ga", 0.1667, 0.1667, 0.1757], ["Ga", 0.3333, 0.5, 0.1757], ["Ga", 0.5, 0.8333, 0.1757], ["Ga", 0.5, 0.3333, 0.1757], ["Ga", 0.6667, 0.6667, 0.1757], ["Ga", 0.8333, 1.0, 0.1757], ["Ga", 0.6667, 0.1667, 0.1757], ["Ga", 0.8333, 0.5, 0.1757], ["Ga", 0.0, 0.8333, 0.1757], ["Ga", 1.0, 0.3333, 0.1757], ["N", 0.0, 0.5, 0.1901], ["N", 0.1667, 0.8333, 0.1901], ["N", 0.0, 0.0, 0.1901], ["N", 0.1667, 0.3333, 0.1901], ["N", 0.3333, 0.6667, 0.1901], ["N", 0.3333, 0.1667, 0.1901], ["N", 0.5, 0.5, 0.1901], ["N", 0.6667, 0.8333, 0.1901], ["N", 0.5, 0.0, 0.1901], ["N", 0.6667, 0.3333, 0.1901], ["N", 0.8333, 0.6667, 0.1901], ["N", 0.8333, 0.1667, 0.1901], ["Ga", 0.0, 0.5, 0.2343], ["Ga", 0.1667, 0.8333, 0.2343], ["Ga", 0.0, 0.0, 0.2343], ["Ga", 0.1667, 0.3333, 0.2343], ["Ga", 0.3333, 0.6667, 0.2343], ["Ga", 0.3333, 0.1667, 0.2343], ["Ga", 0.5, 0.5, 0.2343], ["Ga", 0.6667, 0.8333, 0.2343], ["Ga", 0.5, 0.0, 0.2343], ["Ga", 0.6667, 0.3333, 0.2343], ["Ga", 0.8333, 0.6667, 0.2343], ["Ga", 0.8333, 0.1667, 0.2343], ["N", 0.1667, 0.6667, 0.2487], ["N", 0.3333, 1.0, 0.2487], ["N", 0.1667, 0.1667, 0.2487], ["N", 0.3333, 0.5, 0.2487], ["N", 0.5, 0.8333, 0.2487], ["N", 0.5, 0.3333, 0.2487], ["N", 0.6667, 0.6667, 0.2487], ["N", 0.8333, 1.0, 0.2487], ["N", 0.6667, 0.1667, 0.2487], ["N", 0.8333, 0.5, 0.2487], ["N", 0.0, 0.8333, 0.2487], ["N", 1.0, 0.3333, 0.2487], ["H", 0.3333, 1.0, 0.2717], ["H", 0.1667, 0.1667, 0.2717], ["H", 0.3333, 0.5, 0.2717], ["H", 0.5, 0.8333, 0.2717], ["H", 0.6667, 0.6667, 0.2717], ["H", 0.6667, 0.1667, 0.2717], ["H", 0.8333, 0.5, 0.2717], ["H", 0.0, 0.8333, 0.2717], ["H", 1.0, 0.3333, 0.2717], ["O", 0.1372, 0.5368, 0.8476], ["O", 0.7411, 0.7604, 0.7962], ["O", 0.4812, 0.0104, 0.6757], ["Zr", 0.5102, 0.0705, 0.7662], ["Sc", 0.8463, 0.6926, 0.8247], ["Zr", 0.6604, 0.1302, 0.9302], ["O", 0.8584, 0.7451, 0.7323], ["O", 0.3825, 0.4803, 0.8449], ["Sc", 0.4767, 0.2107, 0.7006], ["O", 0.9882, 0.4842, 0.6742], ["O", 0.0481, 0.8209, 0.843], ["O", 0.1127, 0.6955, 0.7914], ["Sc", 0.0597, 0.061, 0.8605], ["Sc", 0.2062, 0.404, 0.8195], ["O", 0.8392, 0.327, 0.9056], ["O", 0.5131, 0.2948, 0.8522], ["O", 0.7919, 0.1633, 0.6747], ["Sc", 0.8392, 0.8831, 0.7616], ["O", 0.6829, 0.4883, 0.9043], ["O", 0.2003, 0.0362, 0.8934], ["O", 0.551, 0.3728, 0.7309], ["O", 0.4977, 0.6146, 0.9027], ["O", 0.1559, 0.8422, 0.6727], ["O", 0.3136, 0.0873, 0.7812], ["Sc", 0.0028, 0.3112, 0.883], ["O", 0.063, 0.24, 0.8434], ["O", 0.0006, 0.6334, 0.9077], ["Sc", 0.1753, 0.1503, 0.9268], ["Sc", 0.4157, 0.267, 0.8101], ["Sc", 0.259, 0.6465, 0.7684], ["O", 0.6596, 0.3485, 0.6765], ["O", 0.1577, 0.6527, 0.7292], ["O", 0.1679, 0.3502, 0.6737], ["Zr", 0.3729, 0.0888, 0.87], ["O", 0.3521, 0.3252, 0.9078], ["O", 0.8201, 0.1328, 0.9574], ["Sc", 0.6867, 0.417, 0.7676], ["Sc", 0.4145, 0.4341, 0.7505], ["Sc", 0.1427, 0.4891, 0.7017], ["O", 0.0276, 0.0316, 0.7275], ["O", 0.8136, 0.6249, 0.9593], ["O", 0.013, 0.5167, 0.959], ["Sc", 0.3358, 0.6215, 0.8735], ["Zr", 0.2892, 0.8479, 0.7061], ["Sc", 0.9914, 0.677, 0.7521], ["O", 0.2743, 0.2475, 0.7317], ["O", 0.3199, 0.1796, 0.6737], ["O", 0.85, 0.5653, 0.7895], ["O", 0.5172, 0.7739, 0.8504], ["O", 0.1273, 0.4678, 0.7876], ["O", 0.2683, 0.3071, 0.7884], ["O", 0.5846, 0.6244, 0.7319], ["Zr", 0.4788, 0.6683, 0.7022], ["Zr", 0.6517, 0.0035, 0.7016], ["O", 0.3142, 0.5322, 0.7308], ["O", 0.0347, 0.9032, 0.7828], ["Sc", 0.1767, 0.6831, 0.9356], ["O", 0.855, 0.9753, 0.8466], ["O", 0.7598, 0.9842, 0.7357], ["O", 0.3988, 0.0428, 0.7273], ["O", 0.6791, 0.1761, 0.7322], ["Zr", 0.1467, 0.1144, 0.7655], ["Zr", 0.0787, 0.6773, 0.8682], ["O", 0.5409, 0.4636, 0.789], ["Sc", 0.5529, 0.6288, 0.8156], ["Zr", 0.6857, 0.653, 0.9321], ["Zr", 0.9962, 0.8599, 0.6981], ["Sc", 0.8495, 0.9891, 0.9337], ["O", 0.8098, 0.819, 0.9056], ["O", 0.8833, 0.5353, 0.8479], ["O", 0.707, 0.82, 0.9591], ["O", 0.9563, 0.1024, 0.7813], ["Sc", 0.5125, 0.4563, 0.8778], ["Zr", 0.334, 0.4764, 0.9343], ["O", 0.6918, 0.3088, 0.9575], ["O", 0.6385, 0.0207, 0.7974], ["O", 0.4683, 0.8383, 0.7223], ["O", 0.1902, 0.4661, 0.9027], ["Sc", 0.1566, 0.1876, 0.6947], ["O", 0.1318, 0.8589, 0.7288], ["O", 0.9808, 0.3284, 0.7231], ["O", 0.3127, 0.6291, 0.9577], ["O", 0.2427, 0.108, 0.8357], ["O", 0.2085, 0.3079, 0.9597], ["O", 0.8292, 0.4957, 0.73], ["O", 0.5729, 0.2415, 0.7905], ["O", 0.3545, 0.9389, 0.8396], ["Sc", 0.7258, 0.3398, 0.8707], ["O", 0.0129, 0.0149, 0.6706], ["O", 0.0265, 0.0198, 0.9571], ["O", 0.3097, 0.6676, 0.676], ["O", 0.5119, 0.5222, 0.9595], ["O", 0.2658, 0.7441, 0.8905], ["Sc", 0.8444, 0.4796, 0.9347], ["O", 0.8411, 0.6899, 0.674], ["Zr", 0.1987, 0.9033, 0.8059], ["Sc", 0.8288, 0.3492, 0.7001], ["Sc", 0.8683, 0.1908, 0.7539], ["O", 0.6376, 0.8414, 0.6755], ["O", 0.6757, 0.6342, 0.8504], ["Sc", 0.9665, 0.4757, 0.8104], ["O", 0.4149, 0.6717, 0.7955], ["O", 0.3604, 0.8782, 0.7811], ["O", 0.5558, 0.1519, 0.8923], ["O", 0.7079, 0.9991, 0.9042], ["O", 0.8411, 0.2685, 0.8497], ["O", 0.1917, 0.8341, 0.9586], ["O", 0.0216, 0.1438, 0.901], ["Sc", 0.4745, 0.864, 0.8166], ["Sc", 0.6992, 0.8516, 0.8745], ["O", 0.5128, 0.009, 0.9575], ["Sc", 0.8461, 0.1333, 0.8203], ["Sc", 0.6963, 0.559, 0.706], ["O", 0.8548, 0.2914, 0.7896], ["O", 0.5231, 0.5394, 0.6755]]}, "definitions": "The barrier for holes is the channel's valence edge less the insulator's, and that for electrons is the insulator's conduction edge less the channel's. By our own rule, the glass's valence edge passes over one filled level for every 20 anions, which in oxides usually puts it 0.2 to 0.7 eV under the highest, and with nitrogen can put it further. Its conduction edge passes over up to as many empty levels that are spread over fewer than ten atoms.", "run_times": ["r²SCAN and HSE06 on the channel's crystal (4 atoms): 11 s on 16 vCPUs (Intel Xeon).", "melt, quench and vibrations of the glass with PET-MAD, 6 runs (106 atoms): 1,448 to 1,593 s each on 4 vCPUs (AMD EPYC, Intel Xeon).", "r²SCAN relaxation of the glass in the DFT code, 6 runs (106 atoms): 140 to 406 s each on 16 vCPUs (AMD EPYC, Intel Xeon).", "levels of the glass in the DFT code, once with HSE06 and twice with dielectric-dependent PBE0, 6 runs (106 atoms): 230 to 471 s each on 16 vCPUs (AMD EPYC, Intel Xeon).", "melt and quench of the insulator on the channel with PET-MAD, 10 runs (283 atoms): 619 to 1,428 s each on 16 vCPUs (AMD EPYC, Intel Xeon).", "r²SCAN relaxation of the stack in the DFT code, 10 runs (373 atoms): 286 to 823 s each on 16 vCPUs (AMD EPYC, Intel Xeon)."]}